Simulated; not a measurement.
{"formula": "Y2C", "space_group": "R-3m", "property": "lattice thermal conductivity", "of": {"temperature_K": 600}, "method": {"name": "the phonons' Boltzmann equation with three-phonon, four-phonon and isotope scattering but none by electrons or spins, and wave-like tunnelling between branches, on forces from r²SCAN+rVV10", "program": "The DFT code, phono3py 4.13 and FourPhonon 1.3, with our own scripts for the force constants", "known_error": "In our test on six metals, against the lattice's part in published calculations that have the electrons' scattering, three came within 15% and three were about 2 to 4 times too high, and four carbides and nitrides that we checked for their high values were 4 to 9 times too high."}, "notes": ["The conductivity is a mean over directions, for the perfect lattice as it is at 0 K, whether or not that survives to this temperature.", "The force constants were fitted to the forces in 96 randomly displaced supercells, without the long-range forces of Born charges, which need a gap.", "Across weak bonds the value is the least sure: in three layered crystals, other random supercells moved it by 11 to 24%, and the ratio of the best direction to the worst by up to 37%.", "The forces are those of its ferromagnetic order at 0 K. Heat that the spins carry is left out, and so is their scattering of phonons.", "The strongest bonds set the cubic forces' share, which says little of a loosely held atom.", "The carriers' medians are weighted by the heat that each mode carries, and that of the free path needn't be the product of the other two. These medians follow whichever modes still carry the heat, so more scattering can raise them.", "The carriers' speed along a direction is only its part that way, and the figures that name no direction are of the mean.", "Branches are counted from the lowest at each wavevector.", "The phonons' mesh has 6,615 wavevectors, and a listed mode's share of the heat is that of all its equivalent wavevectors together. The modes nearest Γ also stand for the longer waves that the mesh misses, so their shares, and those of the lowest frequencies, depend on the mesh.", "Tunnelling between branches is in the conductivity, and is left out of the shares of the heat and of the medians. Tunnelling isn't calculated again for any figure in grains, with one isotope or without four-phonon scattering.", "The grains' walls are taken to scatter every phonon.", "The heat capacity and the diffusivity too are the vibrations' alone.", "The supercells' electrons are smeared by 0.2 eV, which weakens any anomaly that comes from the Fermi surface.", "Wavevectors q are in the reciprocal axes of the conventional cell."], "caution": "Some of these results are doubtful; see the notes after them.", "values": {"conductivity_W_per_m_K": 7.9, "conductivity_by_axis_W_per_m_K": {"a": 9.6, "b": 9.6, "c": 4.6}, "isotopically_pure_conductivity_W_per_m_K": 7.9, "conductivity_in_100_nm_grains_W_per_m_K": 5.5, "lattice_thermal_diffusivity_mm2_per_s": 4.5, "isochoric_heat_capacity_MJ_per_m3_K": 1.75, "heat_carriers": {"median_free_path_nm": 26, "median_speed_km_per_s": 3.1, "median_lifetime_ps": 8.4, "percent_of_heat_capacity_that_carries_half_the_heat": 2.9}, "heat_carriers_along_the_best_direction": {"median_speed_km_per_s": 2.4, "median_lifetime_ps": 7.0, "percent_of_heat_capacity_that_carries_half_the_heat": 2.6}, "heat_carriers_along_the_worst_direction": {"median_speed_km_per_s": 3.3, "median_lifetime_ps": 32, "percent_of_heat_capacity_that_carries_half_the_heat": 0.09}, "frequency_below_which_heat_is_carried_cm-1": {"50%": 76, "90%": 147}, "percent_of_heat_by_frequency_cm-1": {"0 to 20": 8, "20 to 40": 19, "40 to 60": 13, "60 to 80": 13, "80 to 100": 16, "100 to 120": 11, "120 to 140": 8, "140 to 160": 4, "160 to 180": 4, "over 180": 4}, "percent_of_heat_by_branch": {"1": 31, "2": 29, "3": 29, "4": 4, "5": 4, "6": 0, "7 to 9": 2}, "modes_that_carry_the_most_heat": [{"branch": 3, "at": "q = (0, 0, 1/5)", "equivalent_wavevectors": 2, "frequency_cm-1": 18, "speed_km_per_s": 4.9, "lifetime_ps": 350, "percent_of_heat": 2.9}, {"branch": 1, "at": "q = (1/21, 0, 1/5)", "equivalent_wavevectors": 6, "frequency_cm-1": 20, "speed_km_per_s": 3.9, "lifetime_ps": 140, "percent_of_heat": 2.6}, {"branch": 3, "at": "q = (1/21, 0, 0)", "equivalent_wavevectors": 6, "frequency_cm-1": 29, "speed_km_per_s": 5.7, "lifetime_ps": 43, "percent_of_heat": 2.0}, {"branch": 2, "at": "q = (0, 1/21, 1/5)", "equivalent_wavevectors": 6, "frequency_cm-1": 19, "speed_km_per_s": 3.8, "lifetime_ps": 100, "percent_of_heat": 1.7}, {"branch": 3, "at": "q = (0, 1/21, 1/5)", "equivalent_wavevectors": 6, "frequency_cm-1": 32, "speed_km_per_s": 5.4, "lifetime_ps": 45, "percent_of_heat": 1.5}, {"branch": 3, "at": "q = (1/21, 0, 1/5)", "equivalent_wavevectors": 6, "frequency_cm-1": 30, "speed_km_per_s": 5.3, "lifetime_ps": 37, "percent_of_heat": 1.2}, {"branch": 2, "at": "q = (1/21, 0, 0)", "equivalent_wavevectors": 6, "frequency_cm-1": 18, "speed_km_per_s": 3.5, "lifetime_ps": 57, "percent_of_heat": 1.0}, {"branch": 2, "at": "q = (1/21, 0, 1/5)", "equivalent_wavevectors": 6, "frequency_cm-1": 20, "speed_km_per_s": 3.4, "lifetime_ps": 62, "percent_of_heat": 0.9}], "heat_capacity_weighted_anharmonic_linewidth_percent_of_frequency": 4.8, "cubic_forces_at_classical_thermal_displacements_percent_of_harmonic": 23, "four_phonon_percent_of_heat_carrying_phonons_scattering": 8, "tunnelling_percent_of_conductivity": 1}, "structure": {"cell": {"a": 3.609, "c": 18.311}, "sites": [["Y", "6c", 0, 0, 0.2601], ["C", "3a", 0, 0, 0]], "relaxed_in": "r²SCAN+rVV10", "starting_structure": "a measured one from the Crystallography Open Database"}, "ground_state": {"method": "r²SCAN+rVV10", "program": "dft", "energy_above_hull_meV_per_atom": 0, "magnetic_order": "ferromagnetic"}, "notes_on_the_results": {"notes": ["Its phonons live so long that scattering by electrons, which is left out, may well dominate. So the conductivity may be several times too high, and fall too fast with temperature.", "In r²SCAN+rVV10 the crystal has no gap, or one of under 0.1 eV. Heat that electrons carry, which is most of a good metal's, is left out, and so is their scattering of phonons. In our test, InAs, InSb and black phosphorus, whose calculated gaps are under 0.1 eV, came within 13% of their measured conductivities. Cu, TiC and θ-TaN came within 15% of the lattice's part in published calculations that have that scattering, but W was 4 times as high. Al was about 2 to 3.5 times as high as published even without it.", "The conductivity would be 10% higher without four-phonon scattering, and 5% lower in the relaxation-time approximation.", "Our own correction for the longest sound waves, which phono3py's mesh samples poorly, gives 6% of the conductivity.", "At 600 K its phonons are strongly damped. Heat then also shifts their frequencies, which is left out, and can change the value by a third or more.", "A separate calculation of its harmonic spectrum, by frozen waves, found no imaginary mode at its own wavevectors.", "The remaining notes are on the crystal's structure and ground state.", "Learned potentials relaxed some other structures of this formula and put them higher, and DFT didn't calculate them, so one may still be lower.", "DFT often gives a metal weak moments that the real one lacks, so this one's may not be real."]}, "run_times": {"this_property": ["Drawing of randomly displaced supercells: 1 s on 4 vCPUs (Intel Xeon).", "r²SCAN+rVV10 single point, 100 runs (spin-polarised): from 43 s (18 atoms, 48 k-points) to 5.7 min (30 atoms, 80 k-points) on 16 vCPUs, summing to 3.1 h.", "phono3py and FourPhonon, phonon Boltzmann transport with three-phonon scattering and randomly sampled four-phonon processes, after a fit of force constants to given forces (3 atoms, 6,615 three-phonon q-points): 5.6 min on 16 vCPUs (AMD EPYC).", "Together these used 50 vCPU-hours."]}}